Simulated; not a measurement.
{"formula": "Tl3PbBr5", "space_group": "P2_12_12_1", "property": "infrared spectrum", "method": {"name": "r²SCAN+rVV10, from the harmonic vibrations at Γ and the Born charges, with the response to a field in r²SCAN", "program": "dft", "known_error": "In our tests of r²SCAN on 200 measured infrared and Raman lines of 41 crystals, half of the frequencies were within 1.6% and nine in ten within 7%, soft ones worst, but no intensity was compared with a measurement."}, "notes": ["By symmetry, the optical modes are 27A, seen in Raman spectra alone; and 26B1 + 26B2 + 26B3, seen in both Raman and infrared spectra.", "Only a few kinds of bond are examined in naming a mode's motion, so it may also stretch others.", "The lines are at their harmonic, transverse frequencies. Stability away from Γ wasn't calculated. Intensities are areas, averaged over directions and for a mole of the formula as it's written. A relative one has the largest as 100, and is null where symmetry forbids the line. Brackets give the direction of the field that is absorbed. Only the main shares of the kinetic energy are given.", "The values leave out spin–orbit coupling.", "The remaining notes are on the crystal's structure and ground state.", "Without spin–orbit coupling, the gap in r²SCAN+rVV10 of a halide of Tl or Pb is typically about 10% too narrow.", "With spin–orbit coupling a gap in r²SCAN+rVV10 is usually too narrow, so it needn't be nearer the real one than the gap without."], "caution": "Some of these results are doubtful; see the notes after them.", "values": {"infrared_active_lines": 78, "strongest_line_cm-1": 53, "its_intensity_km_per_mol": 190, "total_intensity_km_per_mol": 1102, "highest_polar_longitudinal_frequency_cm-1": 141, "lines": [{"frequency_cm-1": 18, "symmetry": "A", "relative_intensity": null, "raman_active": true, "kinetic_energy": "Tl 64%, Br 27%"}, {"frequency_cm-1": 23, "symmetry": "A", "relative_intensity": null, "raman_active": true, "kinetic_energy": "Tl 83%"}, {"frequency_cm-1": 24, "symmetry": "B1 (∥ c)", "relative_intensity": 0, "raman_active": true, "kinetic_energy": "Tl 59%, Pb 22%, Br 19%"}, {"frequency_cm-1": 25, "symmetry": "B3 (∥ a)", "relative_intensity": 0, "raman_active": true, "kinetic_energy": "Tl 71%, Br 25%"}, {"frequency_cm-1": 25, "symmetry": "B1 (∥ c)", "relative_intensity": 0, "raman_active": true, "kinetic_energy": "Tl 67%, Br 21%"}, {"frequency_cm-1": 26, "symmetry": "B2 (∥ b)", "relative_intensity": 0, "raman_active": true, "kinetic_energy": "Tl 95%"}, {"frequency_cm-1": 28, "symmetry": "A", "relative_intensity": null, "raman_active": true, "kinetic_energy": "Tl 68%, Pb 23%"}, {"frequency_cm-1": 29, "symmetry": "B1 (∥ c)", "relative_intensity": 0, "raman_active": true, "kinetic_energy": "Tl 77%, Pb 16%"}, {"frequency_cm-1": 29, "symmetry": "B3 (∥ a)", "relative_intensity": 0, "raman_active": true, "kinetic_energy": "Tl 90%"}, {"frequency_cm-1": 30, "symmetry": "A", "relative_intensity": null, "raman_active": true, "kinetic_energy": "Tl 67%, Pb 24%"}, {"frequency_cm-1": 31, "symmetry": "B2 (∥ b)", "relative_intensity": 0, "raman_active": true, "kinetic_energy": "Tl 71%, Br 17%"}, {"frequency_cm-1": 32, "symmetry": "A", "relative_intensity": null, "raman_active": true, "kinetic_energy": "Tl 74%, Br 24%"}, {"frequency_cm-1": 32, "symmetry": "B1 (∥ c)", "relative_intensity": 0, "raman_active": true, "kinetic_energy": "Tl 84%"}, {"frequency_cm-1": 32, "symmetry": "B3 (∥ a)", "relative_intensity": 1, "raman_active": true, "kinetic_energy": "Tl 83%"}, {"frequency_cm-1": 33, "symmetry": "B2 (∥ b)", "relative_intensity": 0, "raman_active": true, "kinetic_energy": "Tl 53%, Pb 41%"}, {"frequency_cm-1": 33, "symmetry": "B3 (∥ a)", "relative_intensity": 0, "raman_active": true, "kinetic_energy": "Tl 61%, Pb 27%"}, {"frequency_cm-1": 34, "symmetry": "B2 (∥ b)", "relative_intensity": 11, "raman_active": true, "kinetic_energy": "Tl 61%, Pb 34%"}, {"frequency_cm-1": 34, "symmetry": "A", "relative_intensity": null, "raman_active": true, "kinetic_energy": "Tl 57%, Pb 31%"}, {"frequency_cm-1": 35, "symmetry": "B3 (∥ a)", "relative_intensity": 0, "raman_active": true, "kinetic_energy": "Tl 84%"}, {"frequency_cm-1": 35, "symmetry": "B1 (∥ c)", "relative_intensity": 0, "raman_active": true, "kinetic_energy": "Tl 83%"}, {"frequency_cm-1": 35, "symmetry": "B2 (∥ b)", "relative_intensity": 0, "raman_active": true, "kinetic_energy": "Tl 77%"}, {"frequency_cm-1": 35, "symmetry": "A", "relative_intensity": null, "raman_active": true, "kinetic_energy": "Tl 54%, Br 28%, Pb 18%"}, {"frequency_cm-1": 36, "symmetry": "B1 (∥ c)", "relative_intensity": 0, "raman_active": true, "kinetic_energy": "Tl 81%"}, {"frequency_cm-1": 36, "symmetry": "A", "relative_intensity": null, "raman_active": true, "kinetic_energy": "Tl 81%"}, {"frequency_cm-1": 37, "symmetry": "B3 (∥ a)", "relative_intensity": 0, "raman_active": true, "kinetic_energy": "Tl 81%"}, {"frequency_cm-1": 39, "symmetry": "A", "relative_intensity": null, "raman_active": true, "kinetic_energy": "Tl 57%, Pb 30%"}, {"frequency_cm-1": 40, "symmetry": "B2 (∥ b)", "relative_intensity": 1, "raman_active": true, "kinetic_energy": "Tl 84%"}, {"frequency_cm-1": 41, "symmetry": "B2 (∥ b)", "relative_intensity": 0, "raman_active": true, "kinetic_energy": "Pb 49%, Tl 36%, Br 15%"}, {"frequency_cm-1": 42, "symmetry": "B3 (∥ a)", "relative_intensity": 2, "raman_active": true, "kinetic_energy": "Tl 89%"}, {"frequency_cm-1": 44, "symmetry": "B3 (∥ a)", "relative_intensity": 7, "raman_active": true, "kinetic_energy": "Tl 67%, Br 29%"}, {"frequency_cm-1": 45, "symmetry": "A", "relative_intensity": null, "raman_active": true, "kinetic_energy": "Tl 68%, Br 22%"}, {"frequency_cm-1": 46, "symmetry": "B2 (∥ b)", "relative_intensity": 3, "raman_active": true, "kinetic_energy": "Tl 57%, Br 23%, Pb 20%"}, {"frequency_cm-1": 47, "symmetry": "B3 (∥ a)", "relative_intensity": 0, "raman_active": true, "kinetic_energy": "Br 36%, Pb 32%, Tl 32%"}, {"frequency_cm-1": 48, "symmetry": "B1 (∥ c)", "relative_intensity": 35, "raman_active": true, "kinetic_energy": "Br 68%, Tl 32%"}, {"frequency_cm-1": 48, "symmetry": "A", "relative_intensity": null, "raman_active": true, "kinetic_energy": "Tl 76%, Br 22%"}, {"frequency_cm-1": 49, "symmetry": "B2 (∥ b)", "relative_intensity": 0, "raman_active": true, "kinetic_energy": "Tl 71%, Br 17%"}, {"frequency_cm-1": 50, "symmetry": "B3 (∥ a)", "relative_intensity": 25, "raman_active": true, "kinetic_energy": "Tl 50%, Br 41%"}, {"frequency_cm-1": 52, "symmetry": "A", "relative_intensity": null, "raman_active": true, "kinetic_energy": "Pb 48%, Tl 37%"}, {"frequency_cm-1": 52, "symmetry": "B1 (∥ c)", "relative_intensity": 19, "raman_active": true, "kinetic_energy": "Br 52%, Tl 34%"}, {"frequency_cm-1": 53, "symmetry": "B2 (∥ b)", "relative_intensity": 100, "raman_active": true, "kinetic_energy": "Br 73%, Tl 21%"}, {"frequency_cm-1": 54, "symmetry": "B3 (∥ a)", "relative_intensity": 36, "raman_active": true, "kinetic_energy": "Br 64%, Tl 19%, Pb 17%"}, {"frequency_cm-1": 54, "symmetry": "A", "relative_intensity": null, "raman_active": true, "kinetic_energy": "Br 57%, Tl 29%"}, {"frequency_cm-1": 55, "symmetry": "B1 (∥ c)", "relative_intensity": 29, "raman_active": true, "kinetic_energy": "Tl 63%, Br 36%"}, {"frequency_cm-1": 55, "symmetry": "B2 (∥ b)", "relative_intensity": 0, "raman_active": true, "kinetic_energy": "Tl 44%, Pb 29%, Br 28%"}, {"frequency_cm-1": 55, "symmetry": "B1 (∥ c)", "relative_intensity": 24, "raman_active": true, "kinetic_energy": "Br 78%, Tl 21%"}, {"frequency_cm-1": 57, "symmetry": "A", "relative_intensity": null, "raman_active": true, "kinetic_energy": "Br 74%, Tl 20%"}, {"frequency_cm-1": 58, "symmetry": "B1 (∥ c)", "relative_intensity": 0, "raman_active": true, "kinetic_energy": "Tl 63%, Br 36%"}, {"frequency_cm-1": 59, "symmetry": "B2 (∥ b)", "relative_intensity": 6, "raman_active": true, "kinetic_energy": "Br 55%, Tl 39%"}, {"frequency_cm-1": 60, "symmetry": "B3 (∥ a)", "relative_intensity": 29, "raman_active": true, "kinetic_energy": "Br 75%, Tl 18%"}, {"frequency_cm-1": 62, "symmetry": "B1 (∥ c)", "relative_intensity": 2, "raman_active": true, "kinetic_energy": "Tl 57%, Br 37%"}, {"frequency_cm-1": 62, "symmetry": "B2 (∥ b)", "relative_intensity": 0, "raman_active": true, "kinetic_energy": "Br 53%, Tl 43%"}, {"frequency_cm-1": 62, "symmetry": "B3 (∥ a)", "relative_intensity": 9, "raman_active": true, "kinetic_energy": "Br 59%, Tl 24%, Pb 17%"}, {"frequency_cm-1": 63, "symmetry": "A", "relative_intensity": null, "raman_active": true, "kinetic_energy": "Br 79%, Tl 15%"}, {"frequency_cm-1": 66, "symmetry": "B2 (∥ b)", "relative_intensity": 0, "raman_active": true, "kinetic_energy": "Br 66%, Tl 27%"}, {"frequency_cm-1": 67, "symmetry": "B1 (∥ c)", "relative_intensity": 18, "raman_active": true, "kinetic_energy": "Br 56%, Tl 22%, Pb 22%"}, {"frequency_cm-1": 68, "symmetry": "B3 (∥ a)", "relative_intensity": 17, "raman_active": true, "kinetic_energy": "Br 49%, Pb 36%", "motion": "stretches Pb–Br"}, {"frequency_cm-1": 70, "symmetry": "B1 (∥ c)", "relative_intensity": 5, "raman_active": true, "kinetic_energy": "Br 94%"}, {"frequency_cm-1": 70, "symmetry": "B2 (∥ b)", "relative_intensity": 33, "raman_active": true, "kinetic_energy": "Br 90%"}, {"frequency_cm-1": 71, "symmetry": "B3 (∥ a)", "relative_intensity": 6, "raman_active": true, "kinetic_energy": "Br 60%, Pb 28%"}, {"frequency_cm-1": 72, "symmetry": "B1 (∥ c)", "relative_intensity": 0, "raman_active": true, "kinetic_energy": "Br 40%, Pb 40%, Tl 20%", "motion": "stretches Pb–Br"}, {"frequency_cm-1": 72, "symmetry": "A", "relative_intensity": null, "raman_active": true, "kinetic_energy": "Br 89%"}, {"frequency_cm-1": 72, "symmetry": "A", "relative_intensity": null, "raman_active": true, "kinetic_energy": "Br 76%, Pb 17%"}, {"frequency_cm-1": 74, "symmetry": "B1 (∥ c)", "relative_intensity": 0, "raman_active": true, "kinetic_energy": "Pb 39%, Tl 31%, Br 30%"}, {"frequency_cm-1": 74, "symmetry": "B3 (∥ a)", "relative_intensity": 0, "raman_active": true, "kinetic_energy": "Br 86%"}, {"frequency_cm-1": 74, "symmetry": "B2 (∥ b)", "relative_intensity": 1, "raman_active": true, "kinetic_energy": "Br 93%"}, {"frequency_cm-1": 74, "symmetry": "A", "relative_intensity": null, "raman_active": true, "kinetic_energy": "Br 85%"}, {"frequency_cm-1": 76, "symmetry": "B2 (∥ b)", "relative_intensity": 8, "raman_active": true, "kinetic_energy": "Br 91%"}, {"frequency_cm-1": 77, "symmetry": "B2 (∥ b)", "relative_intensity": 0, "raman_active": true, "kinetic_energy": "Br 87%"}, {"frequency_cm-1": 77, "symmetry": "B1 (∥ c)", "relative_intensity": 8, "raman_active": true, "kinetic_energy": "Br 67%, Pb 17%, Tl 16%"}, {"frequency_cm-1": 77, "symmetry": "A", "relative_intensity": null, "raman_active": true, "kinetic_energy": "Br 93%", "motion": "stretches Pb–Br"}, {"frequency_cm-1": 79, "symmetry": "B3 (∥ a)", "relative_intensity": 2, "raman_active": true, "kinetic_energy": "Br 87%"}, {"frequency_cm-1": 81, "symmetry": "B1 (∥ c)", "relative_intensity": 5, "raman_active": true, "kinetic_energy": "Br 86%"}, {"frequency_cm-1": 81, "symmetry": "B3 (∥ a)", "relative_intensity": 30, "raman_active": true, "kinetic_energy": "Br 86%"}, {"frequency_cm-1": 81, "symmetry": "B1 (∥ c)", "relative_intensity": 27, "raman_active": true, "kinetic_energy": "Br 76%, Pb 15%"}, {"frequency_cm-1": 83, "symmetry": "B2 (∥ b)", "relative_intensity": 0, "raman_active": true, "kinetic_energy": "Br 89%"}, {"frequency_cm-1": 83, "symmetry": "A", "relative_intensity": null, "raman_active": true, "kinetic_energy": "Br 88%"}, {"frequency_cm-1": 84, "symmetry": "A", "relative_intensity": null, "raman_active": true, "kinetic_energy": "Br 86%", "motion": "stretches Pb–Br"}, {"frequency_cm-1": 85, "symmetry": "B3 (∥ a)", "relative_intensity": 8, "raman_active": true, "kinetic_energy": "Br 68%, Tl 16%, Pb 15%"}, {"frequency_cm-1": 89, "symmetry": "B1 (∥ c)", "relative_intensity": 5, "raman_active": true, "kinetic_energy": "Br 82%", "motion": "stretches Pb–Br"}, {"frequency_cm-1": 89, "symmetry": "B2 (∥ b)", "relative_intensity": 21, "raman_active": true, "kinetic_energy": "Br 89%"}, {"frequency_cm-1": 90, "symmetry": "A", "relative_intensity": null, "raman_active": true, "kinetic_energy": "Br 97%"}, {"frequency_cm-1": 91, "symmetry": "B1 (∥ c)", "relative_intensity": 0, "raman_active": true, "kinetic_energy": "Br 91%"}, {"frequency_cm-1": 91, "symmetry": "B3 (∥ a)", "relative_intensity": 2, "raman_active": true, "kinetic_energy": "Br 96%"}, {"frequency_cm-1": 92, "symmetry": "B2 (∥ b)", "relative_intensity": 0, "raman_active": true, "kinetic_energy": "Br 89%", "motion": "stretches Pb–Br"}, {"frequency_cm-1": 92, "symmetry": "A", "relative_intensity": null, "raman_active": true, "kinetic_energy": "Br 92%", "motion": "stretches Pb–Br"}, {"frequency_cm-1": 95, "symmetry": "B3 (∥ a)", "relative_intensity": 1, "raman_active": true, "kinetic_energy": "Br 97%"}, {"frequency_cm-1": 96, "symmetry": "B2 (∥ b)", "relative_intensity": 3, "raman_active": true, "kinetic_energy": "Br 92%", "motion": "stretches Pb–Br"}, {"frequency_cm-1": 96, "symmetry": "B1 (∥ c)", "relative_intensity": 0, "raman_active": true, "kinetic_energy": "Br 97%"}, {"frequency_cm-1": 100, "symmetry": "B3 (∥ a)", "relative_intensity": 0, "raman_active": true, "kinetic_energy": "Br 92%", "motion": "stretches Pb–Br"}, {"frequency_cm-1": 101, "symmetry": "B1 (∥ c)", "relative_intensity": 0, "raman_active": true, "kinetic_energy": "Br 97%"}, {"frequency_cm-1": 101, "symmetry": "B2 (∥ b)", "relative_intensity": 0, "raman_active": true, "kinetic_energy": "Br 95%"}, {"frequency_cm-1": 103, "symmetry": "A", "relative_intensity": null, "raman_active": true, "kinetic_energy": "Br 96%"}, {"frequency_cm-1": 105, "symmetry": "A", "relative_intensity": null, "raman_active": true, "kinetic_energy": "Br 98%"}, {"frequency_cm-1": 106, "symmetry": "B3 (∥ a)", "relative_intensity": 0, "raman_active": true, "kinetic_energy": "Br 94%"}, {"frequency_cm-1": 109, "symmetry": "B2 (∥ b)", "relative_intensity": 0, "raman_active": true, "kinetic_energy": "Br 77%"}, {"frequency_cm-1": 110, "symmetry": "B3 (∥ a)", "relative_intensity": 0, "raman_active": true, "kinetic_energy": "Br 91%"}, {"frequency_cm-1": 113, "symmetry": "B1 (∥ c)", "relative_intensity": 0, "raman_active": true, "kinetic_energy": "Br 96%"}, {"frequency_cm-1": 115, "symmetry": "B1 (∥ c)", "relative_intensity": 14, "raman_active": true, "kinetic_energy": "Br 92%", "motion": "stretches Pb–Br"}, {"frequency_cm-1": 117, "symmetry": "A", "relative_intensity": null, "raman_active": true, "kinetic_energy": "Br 96%", "motion": "stretches Pb–Br"}, {"frequency_cm-1": 123, "symmetry": "B2 (∥ b)", "relative_intensity": 0, "raman_active": true, "kinetic_energy": "Br 98%", "motion": "stretches Pb–Br"}, {"frequency_cm-1": 130, "symmetry": "B3 (∥ a)", "relative_intensity": 0, "raman_active": true, "kinetic_energy": "Br 91%", "motion": "stretches Pb–Br"}, {"frequency_cm-1": 132, "symmetry": "B2 (∥ b)", "relative_intensity": 6, "raman_active": true, "kinetic_energy": "Br 91%", "motion": "stretches Pb–Br"}, {"frequency_cm-1": 133, "symmetry": "A", "relative_intensity": null, "raman_active": true, "kinetic_energy": "Br 94%", "motion": "stretches Pb–Br"}, {"frequency_cm-1": 135, "symmetry": "B1 (∥ c)", "relative_intensity": 2, "raman_active": true, "kinetic_energy": "Br 92%", "motion": "stretches Pb–Br"}, {"frequency_cm-1": 136, "symmetry": "B3 (∥ a)", "relative_intensity": 7, "raman_active": true, "kinetic_energy": "Br 78%, Pb 20%", "motion": "stretches Pb–Br"}]}, "structure": {"cell": {"a": 8.441, "b": 9.02, "c": 15.251}, "sites": [["Tl", "4a", 0.0618, 0.0926, 0.2878], ["Tl", "4a", 0.0811, 0.1694, 0.9782], ["Tl", "4a", 0.2204, 0.705, 0.054], ["Pb", "4a", 0.0723, 0.5394, 0.7948], ["Br", "4a", 0.0821, 0.9985, 0.521], ["Br", "4a", 0.0816, 0.8518, 0.8665], ["Br", "4a", 0.1031, 0.4445, 0.3897], ["Br", "4a", 0.2287, 0.2107, 0.7756], ["Br", "4a", 0.2381, 0.3416, 0.1505]], "relaxed_in": "r²SCAN+rVV10", "starting_structure": "a measured one from the Crystallography Open Database"}, "ground_state": {"method": "r²SCAN+rVV10", "program": "dft", "energy_above_hull_meV_per_atom": 0, "magnetic_order": "none"}, "notes_on_the_results": {"notes": ["The Born charges, as means over directions and each element's atoms, are 2.04 for Tl, 3.64 for Pb and −1.95 for Br. A line's dipole needn't follow from the mean Born charges, since their principal values run from 1.57 to 2.49 for Tl and from −2.55 to −1.35 for Br.", "The lowest vibration at Γ, at 18 cm⁻¹, is too near zero to tell whether the crystal would distort.", "The remaining notes are on the crystal's structure and ground state.", "The ground state's band edges weren't searched for again with spin–orbit coupling, so its gap with that may be too wide."]}, "run_times": {"this_property": ["r²SCAN+rVV10 finite-difference Γ-point phonons with their ground state (36 atoms, 8 k-points): 10 min on 16 vCPUs (Intel Xeon).", "r²SCAN DFPT permittivity and Born charges with their ground state (36 atoms, 8 k-points, further k-points of its own for the field's response): 73 s on 16 vCPUs (Intel Xeon).", "Together these used 3.0 vCPU-hours."]}}